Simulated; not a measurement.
{"property": "capture of carriers at a defect's level", "host": "Hf₀.₅Zr₀.₅O₂ in hafnia's polar orthorhombic form, with Hf and Zr in alternate (001) planes", "formula": "HfZrO4", "space_group": "Pc", "defect": "W on a site of Hf next to a vacancy of O", "symbol": "W_Hf–v_O", "level": "(0/-1)", "lies_on": "site 3 of O's 4 kinds (2 Hf and 2 Zr at a mean 2.19 Å in the crystal)", "method": "Every value is calculated by DFT, and not measured, in our plane-wave PAW DFT code. Each is under its method's name: the screened hybrid HSE06; DD-r²SCAN, which is r²SCAN with a share of 1/ε∞ = 0.205 of unscreened exact exchange; the middle-range hybrid HISS; or plain r²SCAN, whose gap is too narrow. The cell has 144 sites, on r²SCAN's lattice, with one mean-value k-point and smooth cutoffs centred on 510 eV (HSE06 and HISS) and 540 eV (DD-r²SCAN and r²SCAN). Each charge's start came from a search of many sites, shapes and spins in r²SCAN and HSE06, on an earlier build. HSE06 relaxed those starts. To find two states that a downhill path joins, one charge's structure is then given the other charge and relaxed. Each method relaxed both states at those spins, and followed each along the line through the minima, with closed shells kept unpolarised. Lower electronic states were searched for at both minima's structures, and not at the other points. The points take a looser SCF tolerance than the default, which moved a test's energy by under 0.2 meV. Where the carrier leaves its orbital on the defect, the difference of the two curves is extended as a straight line. Levels have Kumagai and Oba's correction (Phys. Rev. B 89, 195205), and count from that method's own band edges. The ions beyond the cell are added, as a second vibration that a point charge displaces, to the relaxation energies, Huang–Rhys factors, light, barriers and cross-sections. Cross-sections follow Alkauskas, Yan and Van de Walle (Phys. Rev. B 90, 075202), on each method's anharmonic curves. All take HSE06's electron–phonon coupling with the bands within 26 meV of the edge, uncorrected for the cell's charge, and a point charge's Sommerfeld factor at HSE06's harmonic mean mass. That analysis is by our own code. There is no spin–orbit coupling, dispersion term, vibrational entropy or narrowing of the gap by vibrations.", "lab_check": {"result": "This kind missed most of the marks that were set before it was compared with measurements. Only its levels passed. The figures are HSE06's, mostly for Si, Ge and GaN, and no gate oxide or silicon nitride was checked.", "levels": "Passed in HSE06 and DD-r²SCAN, and missed in the other two. 55 of 57 were found, and missed by 0.13 eV on average (10% of the gap), and by up to 0.67. DD-r²SCAN's missed by 0.13, HISS's by 0.18 and r²SCAN's by 0.28. Differences within a host missed by 0.14 eV, which is 90% of their mean size, though those over 0.2 eV had the right sign in 93% of pairs. The only three in oxides (Ga₂O₃ and ZnO) were all about 0.4 eV too shallow (34 to 71% of their depth). HSE06's gaps of GaN and AlN are 8% too narrow, and the other hybrids' 5 to 16% too wide. Oxides' gaps may be further off.", "relaxation_energies": "Missed. 20 were too large by 0.17 eV on average (53% of the measured mean), as an offset and not a factor, and the other hybrids' were larger still. In GaN about 0.07 eV of that comes from how the measured ones are defined. Changes within a host were good to 28%, and those over 0.1 eV had the right sign in 96% of pairs. Ten phonon energies were 37% too low, largely as they leave out the ions beyond the cell.", "light": "Missed. All 16 energies were too low, by 0.45 eV on average (17%; DD-r²SCAN's missed by 12% and HISS's by 11%) and by up to 1.3 in ZnO, though changes over 0.2 eV within a host all had the right sign. Ten widths in GaN were within 11% on average, but their order was unreliable.", "cross_sections": "Missed badly. 30 of 44 got a value. The 16 that release under three times their relaxation energy were off by a median factor of 10, and by up to 10⁵. The other 14 were off by a median factor of about 6,000, and by up to 10¹⁰ or more, nearly all too low, as were all 7 at attractive centres.", "barriers": "Missed. The cross-sections' own had a value for only 11, which missed by 0.02 eV on average, or as much as their size. Of the 16 classical barriers on the curves, 8 were under 0.1 eV, and the rest were 0.12 to 2.3 eV. So a high barrier or a small cross-section here doesn't show that the real capture is slow."}, "known_error": "A random sample, of 69 levels of 25 defects, was repeated in HSE06 in a cell about twice as large, at one k-point. In gaps over 2 eV the levels moved by 0.3% of the gap on average, the relaxation energies by 1.5% of their mean and the barriers by 5% of theirs. In narrower gaps those were 1.3%, 7% and 27%, the last mostly in a few cases. Cross-sections typically moved under twofold, but at worst by over 10⁵ (in Ge). By the later, fuller set of those repeats, about one in nine distances between the minima, and one in seven Huang–Rhys factors, moved by 10% or more. Searching 26 crossings in all coordinates changed their barriers by about 20% of their mean, and lowered 5 by over 0.1 eV. In a small cell, VASP's HSE06 repeated 172 sums of the two relaxation energies to 0.3% of their mean in the wider gaps, and to 0.5% in the narrower. In one more it ended in another electronic state, and was 55% higher. A barrier that rests on an extended curve is rough. Searching 61 defects again, with three times the random moves, found a lower state at 7 of their 183 stable charges (4%).", "definitions": "Q is the mass-weighted distance along the straight line from the higher charge's minimum (x = 0) to the lower's (x = 1). A charge's relaxation energy is its energy at the other's structure above its own minimum. Its phonon energy is from the cell's curvature along Q about that minimum, and its Huang–Rhys factor counts the phonons in its relaxation. A barrier on the curves is the least classical energy at which the two states meet, with the carrier at its band's edge. Tunnelling or a crossing off the line can make a real activation energy far lower, and a repulsive centre's field adds to it. Marcus's is (released − λ)²/4λ, for the mean relaxation energy λ, where the two are within twofold. A capture is inverted if it releases more than the final charge's relaxation energy. Light's energies are vertical ones, between the level and that band's edge. They're given where they lie in the gap and both charges keep the carrier on the defect, and don't show that it glows. A width is at half height, for a Gaussian. It takes one vibration along the line for all those in the cell, and so is narrower than they would give wherever soft and stiff ones both take part. A cross-section is for direct capture by many phonons alone, into one final structure, and is the coefficient over √(3kT/m), with the density-of-states mass. It leaves out capture through excited or hydrogen-like states, other vibrations, Auger capture and light, so a real one can be far larger. The carrier is taken to be in its band, though many oxides trap holes by themselves. A host's atom between the sites, with an empty site beside it, has sometimes just swung aside by about 1 Å, with its bonds whole. A small v is a vacancy.", "notes_with_values_in_HSE06_unless_they_name_another_method": ["In this host HSE06 traps a hole with no defect, about 0.35 eV from its band's edge. So a defect binds one only by as much as its level is deeper than that.", "Some of these results are doubtful; see the notes after them."], "band_gap_eV": {"HSE06": 5.62, "DD-r²SCAN": 6.33, "HISS": 6.49, "r²SCAN": 4.47}, "level_above_valence_band_eV": {"HSE06": 4.87, "DD-r²SCAN": 5.33, "HISS": 5.68, "r²SCAN": 3.99}, "distance_between_the_minima_u½Å": {"HSE06": 2.69, "DD-r²SCAN": 2.47, "HISS": 2.46, "r²SCAN": 2.56}, "longest_move_of_an_atom_Å": {"HSE06": 0.13, "DD-r²SCAN": 0.12, "HISS": 0.13, "r²SCAN": 0.13}, "part_of_each_relaxation_energy_from_ions_beyond_the_cell_eV": 0.29, "states": [{"charge": 0, "net_spin_μB": 2, "structure_in_HSE06": "One W lies on a 7-fold site of Hf, with 6 O at 2.07 to 2.17 Å. A 4-fold site of O is empty, 2.04 Å from the W.", "relaxation_energy_eV": {"HSE06": 0.88, "DD-r²SCAN": 0.87, "HISS": 0.91, "r²SCAN": 0.8}, "phonon_energy_meV": {"HSE06": 26, "DD-r²SCAN": 28, "HISS": 29, "r²SCAN": 25}, "Huang_Rhys_factor": {"HSE06": 26.0, "DD-r²SCAN": 24.0, "HISS": 25.0, "r²SCAN": 24.0}}, {"charge": -1, "net_spin_μB": 1, "structure_in_HSE06": "One W lies on a 7-fold site of Hf, with 6 O at 2.06 to 2.24 Å. A 4-fold site of O is empty, 1.91 Å from the W.", "relaxation_is_a_rough_one_from_an_extended_curve_in": "r²SCAN", "relaxation_energy_eV": {"HSE06": 0.76, "DD-r²SCAN": 0.77, "HISS": 0.81, "r²SCAN": 0.68}, "phonon_energy_meV": {"HSE06": 25, "DD-r²SCAN": 27, "HISS": 28, "r²SCAN": 24}, "Huang_Rhys_factor": {"HSE06": 23.0, "DD-r²SCAN": 21.0, "HISS": 22.0, "r²SCAN": 20.0}}], "electron_capture": {"reaction": "W_Hf–v_O(0) + e⁻ → W_Hf–v_O(-1)", "centre": "neutral", "energy_released_eV": {"HSE06": 0.75, "DD-r²SCAN": 1.0, "HISS": 0.81, "r²SCAN": 0.48}, "barrier_rests_on_an_extended_curve_in": "DD-r²SCAN and r²SCAN", "barrier_on_the_curves_eV": {"HSE06": 0.0, "DD-r²SCAN": 0.02, "HISS": 0.0, "r²SCAN": 0.02}, "Marcus's_barrier_eV": {"HSE06": 0.0, "DD-r²SCAN": 0.01, "HISS": 0.0, "r²SCAN": 0.02}, "emitted_light_eV": {"DD-r²SCAN": 0.23}, "absorbed_light_that_frees_the_carrier_eV": {"HSE06": 1.63, "DD-r²SCAN": 1.87, "HISS": 1.72, "r²SCAN": 1.28}, "direct_multiphonon_cross_section_at_300_K_cm²": {"HSE06": 1.2e-14, "DD-r²SCAN": 6.7e-15, "HISS": 1e-14, "r²SCAN": 6.2e-15}, "its_range_among_the_hybrids_in_decades": 0.3, "in_HSE06": {"coupling_eV_per_u½Å": 0.022, "coupling_taken_at": "W_Hf–v_O(-1)", "Sommerfeld_factor_at_300_K": 1.0, "coefficient_at_300_K_cm³_per_s": 1.1e-07, "cross_section_cm²": {"150 K": 2e-14, "450 K": 9e-15}, "its_activation_energy_near_300_K_eV": -0.02}}, "hole_capture": {"reaction": "W_Hf–v_O(-1) + h⁺ → W_Hf–v_O(0)", "centre": "attractive", "energy_released_eV": {"HSE06": 4.87, "DD-r²SCAN": 5.33, "HISS": 5.68, "r²SCAN": 3.99}, "barrier_on_the_curves_eV": {"HSE06": "over 2.5", "DD-r²SCAN": "over 2.5", "HISS": "over 2.5", "r²SCAN": "over 2.5"}, "Marcus's_barrier_eV": {"HSE06": "over 2.5", "DD-r²SCAN": "over 2.5", "HISS": "over 2.5", "r²SCAN": "over 2.5"}, "emitted_light_eV": {"HSE06": 3.99, "DD-r²SCAN": 4.46, "HISS": 4.78, "r²SCAN": 3.19}, "its_width_at_0_K_eV": {"HSE06": 0.47, "DD-r²SCAN": 0.48, "HISS": 0.49, "r²SCAN": 0.46}, "absorbed_light_that_frees_the_carrier_eV": {"DD-r²SCAN": 6.1, "HISS": 6.49}, "doubts_on_the_cross_section": "In HSE06 the capture releases over three times its relaxation energy, where one vibration gives far too little, and other routes usually take over. An attractive centre often captures much faster through its hydrogen-like states.", "direct_multiphonon_cross_section_at_300_K_cm²": {"HSE06": "under 1e-24", "DD-r²SCAN": "under 1e-24", "HISS": "under 1e-24", "r²SCAN": "under 1e-24"}, "in_HSE06": {"coupling_eV_per_u½Å": 0.0062, "coupling_taken_at": "W_Hf–v_O(0)", "Sommerfeld_factor_at_300_K": 9.0}}, "agreement_between_methods": {"the_level_lies": {"in the gap's upper half": "HSE06, DD-r²SCAN, HISS and r²SCAN"}, "the_lower_barrier_on_the_curves_is": {"the electron's": "HSE06, DD-r²SCAN, HISS and r²SCAN"}, "the_electron's_capture_is": {"not inverted": "HSE06 and r²SCAN", "inverted": "DD-r²SCAN and HISS"}, "the_hole's_capture_is": {"inverted": "HSE06, DD-r²SCAN, HISS and r²SCAN"}, "range_of_λ_among_the_hybrids_as_percent_of_its_mean": 5}, "atoms_in_HSE06": {"orbital_that_takes_the_carrier": "By Löwdin's projections at x = 0.5 and one k-point, which can make like atoms differ, it has 40% on W1 (mostly d), 16% on Zr2 (mostly d), 15% on Zr1 (mostly d) and 8% on Hf1 (mostly d), and 3% on the half of the atoms that is furthest from the defect.", "bonds_and_near_distances_that_change_most_Å_from_0_to_-1": ["Zr2–W1 3.302 → 3.107", "Zr1–W1 3.333 → 3.149", "Hf2–O10 3.160 → 3.008", "Zr2–Zr1 3.512 → 3.366", "Zr2–O12 2.356 → 2.476", "O4–W1 2.141 → 2.239", "Zr1–O13 2.178 → 2.253", "Zr2–O14 2.042 → 2.099", "Zr1–O11 2.068 → 2.120"], "shortest_distances_between_a_vacancy's_neighbours_Å": ["Zr–W 3.30 → 3.11 (3.43 in the perfect crystal)", "Zr–W 3.33 → 3.15 (3.48 in the perfect crystal)", "Zr–Zr 3.51 → 3.37 (3.54 in the perfect crystal)", "Hf–W 3.52 → 3.38 (3.53 in the perfect crystal)", "Hf–Zr 3.55 → 3.46 (3.48 in the perfect crystal)", "Hf–Zr 3.92 → 3.82 (3.90 in the perfect crystal)"], "columns": "atom | place at x = 0, in Å from the defect's middle | move to x = 1, in Å | moments at x = 0 and 1, in μB | Bader charges likewise", "nearest_atoms": ["W1 | -0.51 0.65 0.60 | 0.06 -0.07 -0.07 | 1.63 1.05 | 1.69 1.40", "O1 | -1.45 2.35 -0.10 | 0.00 -0.03 -0.03 | 0.06 0.03 | -1.34 -1.34", "Zr1 | -0.85 -1.61 -1.83 | 0.03 0.07 0.05 | -0.01 -0.06 | 2.56 2.48", "O2 | 1.15 1.72 -0.07 | 0.02 0.00 0.04 | 0.05 0.04 | -1.35 -1.34", "O3 | -1.92 -0.26 1.90 | 0.01 -0.02 -0.01 | 0.04 0.02 | -1.35 -1.35", "O4 | 0.01 1.71 2.38 | 0.01 0.01 0.01 | 0.02 0.01 | -1.33 -1.33", "O5 | 0.69 -0.65 1.84 | 0.00 0.01 0.03 | 0.04 0.03 | -1.38 -1.38", "O6 | -2.08 -0.26 -0.59 | -0.03 -0.03 0.01 | 0.03 0.02 | -1.36 -1.36", "Zr2 | 1.73 0.77 -1.83 | -0.09 -0.01 0.05 | 0.01 -0.09 | 2.60 2.48", "Hf1 | 2.12 -1.68 0.71 | -0.03 0.04 -0.03 | -0.01 -0.06 | 2.69 2.61", "O7 | 0.73 -0.67 -3.02 | -0.01 0.01 -0.04 | 0.00 -0.01 | -1.41 -1.41", "O8 | 3.03 -0.34 -0.60 | 0.05 0.03 -0.01 | 0.00 -0.01 | -1.41 -1.41", "O9 | 1.14 -3.23 -0.14 | 0.02 -0.04 0.04 | 0.00 -0.01 | -1.39 -1.40", "O10 | 0.01 1.78 -2.68 | 0.02 0.08 -0.10 | 0.01 -0.01 | -1.37 -1.37", "O11 | -0.01 -3.33 -2.62 | 0.01 0.01 0.01 | 0.00 0.00 | -1.37 -1.38", "O12 | 3.37 -0.29 -3.15 | 0.01 -0.03 -0.02 | 0.00 0.00 | -1.39 -1.38", "O13 | -2.63 -2.62 -2.58 | 0.00 0.00 0.00 | 0.00 0.00 | -1.36 -1.36", "O14 | 2.62 2.43 -2.61 | -0.01 0.00 0.03 | 0.00 0.00 | -1.36 -1.37", "Hf2 | 2.09 3.42 -4.41 | -0.02 -0.03 0.03 | 0.00 0.00 | 2.78 2.78"]}, "curves_in_HSE06": {"columns": "x | Q in u½Å | the cell's energy in eV above its own minimum, of W_Hf–v_O(0) | of W_Hf–v_O(-1). Brackets mark a point that the curve leaves out, as one charge's electrons are changing their state there or before it, and a dash one that wasn't obtained.", "points": ["-2.17 | -5.83 | 2.583 | –", "-1.57 | -4.22 | 1.391 | –", "-1.02 | -2.74 | 0.595 | –", "-0.49 | -1.31 | 0.138 | (0.859)", "0.00 | 0.00 | 0.000 | 0.470", "0.25 | 0.67 | 0.036 | 0.273", "0.50 | 1.34 | 0.147 | 0.124", "0.75 | 2.02 | 0.332 | 0.032", "1.00 | 2.69 | 0.594 | 0.000", "1.53 | 4.11 | 1.404 | 0.152", "2.04 | 5.48 | 2.544 | 0.618", "2.54 | 6.82 | 4.015 | 1.419", "3.04 | 8.16 | 5.887 | 2.621"]}, "host_crystal": {"primitive_cell_Å": ["0.0000 5.0511 0.0000", "-0.0077 0.0000 5.0781", "5.2654 0.0000 -0.0080"], "supercell_matrix": [[-2, 1, -1], [1, -2, -1], [-1, -2, 1]], "nearest_image_Å": 12.5, "means_over_directions_in_r²SCAN": {"optical_permittivity": 4.88, "static_permittivity": 23.6, "mean_longitudinal_optical_phonon_meV": 83}, "masses_of_one_band_and_valley_in_HSE06": {"electron": {"density_of_states": 1.8, "harmonic_mean": 1.8}, "hole": {"density_of_states": 2.5, "harmonic_mean": 1.7}}}, "notes_on_the_results": {"notes_with_values_in_HSE06_unless_they_name_another_method": ["This W_Hf–v_O(-1) lies 0.23 eV above the lowest that was found at that charge, which lies on site 1 of O's 4 kinds (1 Hf and 2 Zr at a mean 2.11 Å in the crystal). The level between the two charges' lowest states, which needs a change of site, is at 4.63 eV from the valence band's edge.", "W_Hf–v_O(-1) is never the lowest charge (a negative U), by at least 0.06 eV: 0 and -2 are equal at 4.57 eV from the valence band's edge, though their lowest states and its own aren't all on one kind of site."]}, "run_times": ["HSE06 relaxation and search for lower electronic states in our DFT code, 4 runs (143 atoms): 40 to 47 s each on one H100.", "HSE06 in our DFT code: both charges' relaxations, the points of both curves, and the searches for lower electronic states (143 atoms): 260 s on one H100.", "HSE06 relaxation of the perfect supercell, and band edges in the primitive cell, in our DFT code (144 atoms): 24 s on one H200.", "HSE06 electron–phonon couplings with the band edges in our DFT code (143 atoms): 206 s on one H100.", "DD-r²SCAN in our DFT code: both charges' relaxations, the points of both curves, and the searches for lower electronic states (143 atoms): 360 s on one H100.", "DD-r²SCAN relaxation of the perfect supercell, and band edges in the primitive cell, in our DFT code (144 atoms): 24 s on one H200.", "HISS in our DFT code: both charges' relaxations, the points of both curves, and the searches for lower electronic states (143 atoms): 348 s on one H100.", "HISS relaxation of the perfect supercell, and band edges in the primitive cell, in our DFT code (144 atoms): 34 s on one H200.", "r²SCAN in our DFT code: both charges' relaxations, the points of both curves, and the searches for lower electronic states (143 atoms): 1,378 s on 32 vCPUs (Intel Xeon 6975P-C).", "r²SCAN relaxation of the perfect supercell, and band edges in the primitive cell, in our DFT code (144 atoms): 17 s on 32 vCPUs (AMD EPYC)."]}